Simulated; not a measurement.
{"formula": "BaYAlSe4", "space_group": "P2_1/m", "property": "relaxed structure and formation energy", "method": {"name": "r²SCAN+rVV10", "program": "dft"}, "notes": ["A learned potential took the relaxation's first steps, and DFT finished it. No distortion of lower symmetry was looked for, except any that an order of spins or orbitals brings, so the crystal may be unstable against one.", "The hull is built from a list of measured and predicted phases of these elements, in the same method. Most of those were relaxed by a learned potential and then loosely by DFT, which in a few left the potential's cell as it was.", "In our tests the cohesive energies of 22 transition metals missed by 0.4 eV per atom on average, and a compound carries its elements' errors in proportion.", "A label such as Se1 counts that element's sites, in the structure's order.", "The formation energy is relative to bcc Ba, hcp Y (ferromagnetic in r²SCAN+rVV10, unlike the real metal; the moments lower that metal by about 40 meV per Y atom), fcc Al and trigonal Se.", "Our list of phases has no other structure of this formula, so none was compared.", "The gap in r²SCAN+rVV10 is typically 20 to 30% too narrow, by our tests."], "values": {"formation_energy_eV_per_atom": -1.857, "energy_above_hull_meV_per_atom": 64, "cohesive_energy_eV_per_atom": 4.87, "band_gap_eV": 1.75, "gap_is_direct": false, "least_direct_gap_eV": 1.99, "density_g_per_cm3": 4.88, "volume_Å3_per_atom": 27.64, "magnetic_order": "none", "dimensions_of_bonding": 3, "is_polar": false, "nearest_neighbours_Å": {"Al–Se": 2.33, "Y–Se": 2.85, "Ba–Se": 3.11}, "neighbours": {"Ba": "8 Se at 3.11 to 3.67 Å [1 more Se at 4.31 Å]", "Y": "8 Se (6 at 2.85 to 2.96 and 2 at 3.76 Å) and 2 Al at 3.49 and 3.54 Å [1 more Se at 4.33 Å]", "Al": "4 Se (1 at 2.33, 1 at 2.35 and 2 at 2.37 Å) [AlSe₄ tetrahedron, angles 98 to 113°]", "Se1": "1 Al at 2.33 Å, 3 Y (1 at 2.85 and 2 at 3.76 Å) and 1 Ba at 3.11 Å", "Se2": "1 Al at 2.35 Å, 1 Y at 2.96 Å and 3 Ba (1 at 3.22 and 2 at 3.67 Å)", "Se3": "1 Al at 2.37 Å, 2 Y at 2.94 and 2.96 Å and 2 Ba at 3.39 Å"}, "shortest_distances_of_other_pairs_Å": {"Ba–Al": 3.85}, "lowest_mixture_of_other_formulas": [{"formula": "BaAl2Se4", "space_group": "Cccm", "share_of_atoms": 0.5, "formation_energy_eV_per_atom": -1.517, "structure_is_from": "the Materials Project"}, {"formula": "BaY2Se4", "space_group": "Pnma", "share_of_atoms": 0.5, "formation_energy_eV_per_atom": -2.323, "structure_is_from": "the Materials Project"}], "energy_above_that_mixture_meV_per_atom": 64}, "structure": {"cell": {"a": 6.741, "b": 6.951, "c": 8.671, "beta": 107.77}, "sites": [["Ba", "2e", 0.2454, 0.25, 0.0595], ["Y", "2e", 0.2265, 0.25, 0.5544], ["Al", "2e", 0.7703, 0.25, 0.6762], ["Se", "2e", 0.5531, 0.25, 0.4098], ["Se", "2e", 0.5766, 0.25, 0.86], ["Se", "4f", 0.012, 0.508, 0.7207]], "relaxed_in": "r²SCAN+rVV10", "before_relaxation": {"source": "a calculated one from the Alexandria database", "space_group": "P2_1/m", "cell": {"a": 6.832, "b": 7.049, "c": 8.77, "beta": 107.45}, "sites": [["Ba", "2e", 0.2469, 0.25, 0.06], ["Y", "2e", 0.2254, 0.25, 0.5537], ["Al", "2e", 0.7674, 0.25, 0.6738], ["Se", "2e", 0.55, 0.25, 0.4096], ["Se", "2e", 0.5711, 0.25, 0.8557], ["Se", "4f", 0.0088, 0.507, 0.7189]]}}, "notes_on_the_results": {"notes": ["Through its 8 Se, Ba shares faces with 2 Y, edges with 4 Ba, 2 Y and 3 Al, and corners with 2 Ba, 4 Y and 2 Al. Through its 8 Se, Y shares faces with 2 Ba, edges with 2 Ba, 4 Y and 4 Al, and corners with 4 Ba and 2 Y. Through its 4 Se, Al shares edges with 3 Ba and 4 Y, and corners with 2 Ba.", "No moments survive from a start with parallel spins.", "The band gap is indirect, from Γ to the zone-boundary point k = (0.5, 0, 0). The least direct gap lies at the zone-boundary point k = (0.5, 0, 0). Here k is in the reciprocal axes of the conventional cell."], "on_the_method": {"known_error": "On compounds with a large volume per atom in our tests, it missed measured formation enthalpies by 0.06 eV per atom and volumes by 1.7% on average. Its competing phases and elements may have used any of our builds. Put on one zero, their energies agreed within 0.13 meV per atom in nine of ten, but about one magnetic run in fifty ended in another state."}}, "run_times": {"relaxation_and_ground_state": ["The learned potential PET-MAD, first guess at the structure, which DFT may not use (14 atoms): 11 s on 4 vCPUs (AMD EPYC).", "r²SCAN+rVV10 single point (14 atoms, 24 k-points, spin-polarised): 22 s on 4 vCPUs (AMD EPYC).", "r²SCAN+rVV10 single point (14 atoms, 96 k-points): 5 s on 16 vCPUs (AMD EPYC).", "r²SCAN+rVV10 relaxation (14 atoms, 24 k-points, 6 steps): 12 s on 16 vCPUs (AMD EPYC).", "r²SCAN+rVV10 single point with band energies, 3 runs (14 atoms, 24 k-points): from 9 s (bands at 30 k-points) to 14 s (bands at 84 k-points) on 16 vCPUs (AMD EPYC), summing to 36 s.", "Together these used 16 vCPU-minutes."]}}